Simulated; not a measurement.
{"formula": "SrAg2P4O12", "space_group": "P4/nbm", "property": "electronic permittivity and Born charges", "method": {"name": "HSE06 perturbation theory, with the ions held, on the structure from r²SCAN", "program": "dft", "known_error": "In our tests of HSE06 on 19 crystals without moments, the electronic permittivity was typically 2% from the measured one, and at worst 35% too low."}, "notes": ["The indices and the reflectance, at normal incidence, hold well below the gap and above the vibrations, and the polarisability is by Clausius and Mossotti's relation. A single permittivity is a mean over directions, and the single index and the reflectance follow from the mean electronic permittivity. The principal indices are listed lowest first, and the birefringence is their spread.", "Tensors have x along a and y in the plane of a and b, and a Born tensor is that of the atom at its site's listed position, with a row for each direction of the field. An element's sites are numbered in the structure's order.", "The structure's stability wasn't tested in HSE06.", "The remaining notes are on the crystal's structure and ground state.", "r²SCAN puts Cu's and Ag's filled d levels too high, so such a compound's gap is typically 0.8 to 1.5 eV too narrow, and can close."], "structure": {"origin_choice": 2, "cell": {"a": 9.918, "c": 5.122}, "sites": [["Ag", "4e", 0, 0, 0], ["Sr", "2a", 0.25, 0.25, 0], ["P", "8l", 0.5374, 0.25, 0.5], ["O", "8m", 0.1397, 0.8603, 0.3799], ["O", "16n", 0.0378, 0.1929, 0.2744]], "relaxed_in": "r²SCAN", "starting_structure": "a guess, made by putting other elements into another crystal's structure, and relaxing or resizing it with learned potentials"}, "values": {"electronic_permittivity": 2.71, "refractive_index": 1.65, "principal_refractive_indices": [1.647, 1.647, 1.647], "birefringence": 0.001, "reflectance_below_the_gap": 0.06, "electronic_polarisability_Å3_per_formula_unit": 21.9, "electronic_permittivity_tensor": [[2.71, 0, 0], [0, 2.71, 0], [0, 0, 2.71]], "born_charges_e": [{"site": "Ag", "mean": 1.39, "tensor": [[1.29, -0.08, -0.22], [-0.08, 1.29, 0.22], [-0.2, 0.2, 1.58]]}, {"site": "Sr", "mean": 2.76, "tensor": [[2.81, 0, 0], [0, 2.81, 0], [0, 0, 2.66]]}, {"site": "P", "mean": 3.62, "tensor": [[3.73, 0, 0], [0, 3.83, 0.05], [0, -0.32, 3.3]]}, {"site": "O1", "mean": -1.8, "tensor": [[-2.13, -1.05, -0.12], [-1.05, -2.13, 0.12], [-0.05, 0.05, -1.14]]}, {"site": "O2", "mean": -1.6, "tensor": [[-1.51, 0.14, 0.55], [0.14, -1.48, -0.45], [0.5, -0.42, -1.81]]}]}, "ground_state": {"method": "r²SCAN", "program": "dft", "energy_above_hull_meV_per_atom": 0, "magnetic_order": "none"}, "run_times": {"this_property": ["HSE06 single point (38 atoms, 4 k-points): 12 s on 16 vCPUs (AMD EPYC).", "HSE06 DFPT permittivity and Born charges with their ground state (38 atoms, 4 k-points): 3.4 min on 16 vCPUs (AMD EPYC).", "Together these used 57 vCPU-minutes."]}}